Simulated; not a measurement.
{"formula": "IrCu4Zn3", "space_group": "Immm", "property": "orbital make-up of the electronic states", "method": {"name": "r²SCAN, with Löwdin's projections of the states", "program": "our DFT code", "known_error": "In our tests on 61 crystals, our DFT code and VASP agreed within 0.05 eV on a centre and 1 point on a share nine times in ten, but another choice of orbitals often changes a share by 10 to 60% of itself, and typically moves a centre by 0.1 eV, or by 0.3 for an early metal's d and 0.7 for a metal's p."}, "notes": ["Our DFT code projects the states on free atoms' orbitals, made orthogonal by Löwdin's method, and our own script averages over energy, so counts and shares are approximate.", "A shell's centre is the mean energy of the middle 80% of its filled states, over all its element's atoms, and its marks are the means around their 10% and 90% points. Its count includes its share of the bonds, so a formally empty shell has one too.", "In our tests against measurement (in arXiv:1505.05245 and arXiv:2007.11150), r²SCAN put the d states of Zn and Cd 1.6 to 3.2 eV too high.", "Energies are from the Fermi level, and states are counted down to −12 eV, or −17 for Zn 3d. A shell may have gaps between its marks, so its centre is a mean and needn't be a level. Weight in a distant band can pull a mark far out, and the centre too.", "Densities of states are of both spins, and are converged to about 5%, except beside narrow peaks and in dips. Those at the Fermi level are averaged over about 0.1 eV, so beside a steep edge they take in its tail.", "These states are calculated without spin–orbit coupling, which would split Ir 5d."], "caution": "Some of these results are doubtful; see the notes after them.", "structure": {"cell": {"a": 3.524, "b": 3.761, "c": 15.101}, "sites": [["Ir", "2a", 0, 0, 0], ["Cu", "4i", 0, 0, 0.2468], ["Cu", "4j", 0.5, 0, 0.3711], ["Zn", "2c", 0.5, 0.5, 0], ["Zn", "4j", 0.5, 0, 0.13]], "relaxed_in": "r²SCAN", "starting_structure": "a calculated one from the Alexandria database"}, "values": {"filled_shells": {"Ir 5d": {"electrons_per_atom": 8.6, "centre_eV": -2.62, "lower_mark_eV": -5.7, "upper_mark_eV": -0.9}, "Cu 3d": {"electrons_per_atom": 9.8, "centre_eV": -3.11, "lower_mark_eV": -4.4, "upper_mark_eV": -2.0}, "Zn 3d": {"electrons_per_atom": 10.0, "centre_eV": -7.54, "lower_mark_eV": -8.0, "upper_mark_eV": -6.7}}, "states_at_the_fermi_level_per_eV_per_atom": 0.27, "mean_states_per_eV_per_atom_in_ranges_from_the_fermi_level": {"−1.5 to 0 eV": 0.46, "−0.3 to 0 eV": 0.29, "0 to 0.3 eV": 0.27, "0 to 1.5 eV": 0.25}, "shares_at_the_fermi_level_percent": {"Ir 5d": 25, "Cu 3d": 14, "Zn 3d": 1, "the rest": 60}, "states_at_the_fermi_level_per_eV_per_atom_of_its_element": {"Ir 5d": 0.54, "Cu 3d": 0.077, "Zn 3d": 0.009}}, "ground_state": {"method": "r²SCAN", "program": "our DFT code", "energy_above_hull_meV_per_atom": 14, "magnetic_order": "none"}, "notes_on_the_results": {"notes": ["Within 1.5 eV of the Fermi level the density of states, per eV and atom and averaged over about 0.1 eV, is highest (0.80) at the lower end of that range. Within 1.5 eV of the Fermi level it is lowest (0.22) at +0.70 eV.", "The rest of the states lies in shells that aren't named, such as most elements' outer s, or in no orbital, as between the atoms. At the Fermi level it is so large that the named shells are a poor description. Most metals' empty p shells aren't projected on, so their neighbours' counts and shares take in part of that weight."]}, "run_times": {"this_property": ["Our DFT code, r²SCAN single point with density of states (8 atoms, 10×10×10 k-mesh, 19×19×19 k-mesh for the density of states): 33 s on 16 vCPUs (AMD EPYC)."]}}